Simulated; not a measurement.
{"series": "H on the dangling bonds in a stack of Al₂SiO₅ on GaN(0001)", "what_changes": "the site", "about": "These values are gathered from the members' own records, and the series may have further members that aren't given here. A pair of members is compared in the methods that have both. The methods disagree on it if two put it in opposite orders, each by more than any stated margin, and it's otherwise too close to tell if one is within that margin. Signs are counted likewise. A percentage is null where the mean size is within the margin. Agreement between methods doesn't show that they're right.", "quantities": [{"quantity": "the binding energy against the free atoms or radicals, in eV, with the Fermi level at mid-gap in GaN", "methods_and_checks": ["Plane-wave PAW DFT, with waves that fade out about a cutoff of 510 eV and end at 561, the one k-point (¼, ¼, ¼) and 0.01 eV of Gaussian smearing. The meta-GGA r²SCAN and the screened hybrid HSE06 each relaxed all the atoms, at a fixed lattice. The learned potential PET-MAD proposed the forms. Each defect is in its lowest held charge, and a group such as OH is whole unless a note says otherwise. A layer's band edges are calculated apart, in the same functional on a k-mesh, and lined up by the potential at its inner atoms. They are the bulk material's, and lack a thin layer's confinement, though a monolayer's are those of the lone sheet. A crystal's have r²SCAN's shift from spin–orbit coupling, which nothing else has, and a glass's lie in the tails of its bands. Against 10 measured activation energies of H₂'s reaction with dangling bonds and of the H's loss, with zero-point terms, HSE06 was 0.35 eV off on average (16% of their size). That missed our marks, but beat predicting no change between like cases. The others' mean misses were: HISS 0.36 eV (17%), r²SCAN 0.39 eV (18%). At the Si and Ge of a channel, its barriers counted from H₂ in the gas were on average 0.33 eV too low (21%), and its energies to free an H atom 0.48 eV too high (18%). Some of the measured barriers count from H₂ dissolved in the oxide, which could move that first error by 0.1 eV (6%) either way. Those are all in Si, SiGe, SiC or SiO₂, and no other material's, passivant's or step's energy was checked. r²SCAN's anharmonic X–H stretches were on average 2.6% from 12 measured ones, some of them on free surfaces. That failed our check, as it did no better between like cases than predicting no change. Against 10 measured levels of dangling bonds at Si and SiC under SiO₂, HSE06 was 0.58 eV off on average (28% of the gap). That failed our check, as it did no better between like cases than predicting no change. On Si its +1/0 levels were on average 0.31 eV too low (28%), and its 0/−1 levels 0.13 eV too high (12%). On SiC those of a C adatom over a second-layer C, which may not be the measured centre, were 2.01 eV too high (62%). On the hollow site, which was tried afterwards, its +1/0 level was 0.43 eV too low (13%), and its 0/−1 level 0.92 eV too high (28%). Against 46 measured levels of main-group defects in bulk crystals, placed in the middle of such stacks' channels, HSE06 gave a value for 43, and was 0.13 eV off on average (7% of the gap). That missed our marks, but beat predicting no change between like cases. Against 24 measured levels of transition metals placed likewise, HSE06 was 0.18 eV off on average (13% of the gap). That passed our check. Against 9 measured levels in insulators, which are less surely assigned, HSE06 gave a value for 7, and was 0.54 eV off on average (8% of the insulator's calculated gap), mostly too low. That missed our marks, but beat predicting no change between like cases. Against 36 measured valence offsets at insulators, HSE06 was 0.73 eV off on average (36% of their size), mostly too low. That missed our marks, but beat predicting no change between like cases. HSE06's isotropic hyperfine couplings were a median of 22% from 9 measured ones. That missed our marks, but beat predicting no change between like cases."], "members": [{"member": "a dangling bond on Ga, backed by three N, at H165, 0.8 Å into the GaN from interface 1, the Ga face, (0001), of GaN under Al₂SiO₅", "note": "At mid-gap HSE06 has the charge +1 when bare, and 0 with the passivant. At the valence edge the capped site is only metastable, as HSE06 puts it 2.71 eV over the bare defect and a separate proton. The energies given are the capped site's, and no form with the H as a proton beside the bare defect is counted.", "HSE06": 1.8, "HISS": 1.87, "r²SCAN": 2.11}, {"member": "a dangling bond on N, backed by three Ga, at H166, 1.2 Å into the GaN from interface 2, the N face, (000-1), of GaN under Al₂SiO₅", "note": "At mid-gap HSE06 has the charge −1 when bare, and 0 with the passivant.", "HSE06": 4.63, "HISS": 4.66, "r²SCAN": 4.46}, {"member": "a dangling bond on N, backed by three Ga, at H167, 1.2 Å into the GaN from interface 2, the N face, (000-1), of GaN under Al₂SiO₅", "HSE06": 4.86, "HISS": 4.89, "r²SCAN": 4.75}, {"member": "a dangling bond on N, backed by three Ga, at H168, 1.3 Å into the GaN from interface 2, the N face, (000-1), of GaN under Al₂SiO₅", "note": "At mid-gap HSE06 has the charge −1 when bare, and 0 with the passivant.", "HSE06": 4.59, "HISS": 4.63, "r²SCAN": 4.43}], "agreement": {"margin": 0.05, "all methods": {"on_each_member's_sign": {"agree": 4, "disagree": 0}, "on_each_pair's_order": {"agree": 5, "disagree": 0, "too_close_to_tell": 1}}, "HISS against HSE06": {"on_each_member's_sign": {"agree": 4, "disagree": 0}, "on_each_pair's_order": {"agree": 5, "disagree": 0, "too_close_to_tell": 1}, "mean_difference": 0.0425, "mean_absolute_difference_as_percent_of_the_mean_size": 1.1, "mean_absolute_difference_in_changes_between_members_as_percent_of_their_mean_size": 1.4}, "r²SCAN against HSE06": {"on_each_member's_sign": {"agree": 4, "disagree": 0}, "on_each_pair's_order": {"agree": 5, "disagree": 0, "too_close_to_tell": 1}, "mean_difference": -0.0325, "mean_absolute_difference_as_percent_of_the_mean_size": 4.7, "mean_absolute_difference_in_changes_between_members_as_percent_of_their_mean_size": 16.2}}}, {"quantity": "the energy that passivation takes up, in eV, with atoms exchanged with their elements and the Fermi level at mid-gap in GaN", "methods_and_checks": ["Plane-wave PAW DFT, with waves that fade out about a cutoff of 510 eV and end at 561, the one k-point (¼, ¼, ¼) and 0.01 eV of Gaussian smearing. The meta-GGA r²SCAN and the screened hybrid HSE06 each relaxed all the atoms, at a fixed lattice. The learned potential PET-MAD proposed the forms. Each defect is in its lowest held charge, and a group such as OH is whole unless a note says otherwise. A layer's band edges are calculated apart, in the same functional on a k-mesh, and lined up by the potential at its inner atoms. They are the bulk material's, and lack a thin layer's confinement, though a monolayer's are those of the lone sheet. A crystal's have r²SCAN's shift from spin–orbit coupling, which nothing else has, and a glass's lie in the tails of its bands. Against 10 measured activation energies of H₂'s reaction with dangling bonds and of the H's loss, with zero-point terms, HSE06 was 0.35 eV off on average (16% of their size). That missed our marks, but beat predicting no change between like cases. The others' mean misses were: HISS 0.36 eV (17%), r²SCAN 0.39 eV (18%). At the Si and Ge of a channel, its barriers counted from H₂ in the gas were on average 0.33 eV too low (21%), and its energies to free an H atom 0.48 eV too high (18%). Some of the measured barriers count from H₂ dissolved in the oxide, which could move that first error by 0.1 eV (6%) either way. Those are all in Si, SiGe, SiC or SiO₂, and no other material's, passivant's or step's energy was checked. r²SCAN's anharmonic X–H stretches were on average 2.6% from 12 measured ones, some of them on free surfaces. That failed our check, as it did no better between like cases than predicting no change. Against 10 measured levels of dangling bonds at Si and SiC under SiO₂, HSE06 was 0.58 eV off on average (28% of the gap). That failed our check, as it did no better between like cases than predicting no change. On Si its +1/0 levels were on average 0.31 eV too low (28%), and its 0/−1 levels 0.13 eV too high (12%). On SiC those of a C adatom over a second-layer C, which may not be the measured centre, were 2.01 eV too high (62%). On the hollow site, which was tried afterwards, its +1/0 level was 0.43 eV too low (13%), and its 0/−1 level 0.92 eV too high (28%). Against 46 measured levels of main-group defects in bulk crystals, placed in the middle of such stacks' channels, HSE06 gave a value for 43, and was 0.13 eV off on average (7% of the gap). That missed our marks, but beat predicting no change between like cases. Against 24 measured levels of transition metals placed likewise, HSE06 was 0.18 eV off on average (13% of the gap). That passed our check. Against 9 measured levels in insulators, which are less surely assigned, HSE06 gave a value for 7, and was 0.54 eV off on average (8% of the insulator's calculated gap), mostly too low. That missed our marks, but beat predicting no change between like cases. Against 36 measured valence offsets at insulators, HSE06 was 0.73 eV off on average (36% of their size), mostly too low. That missed our marks, but beat predicting no change between like cases. HSE06's isotropic hyperfine couplings were a median of 22% from 9 measured ones. That missed our marks, but beat predicting no change between like cases."], "members": [{"member": "a dangling bond on Ga, backed by three N, at H165, 0.8 Å into the GaN from interface 1, the Ga face, (0001), of GaN under Al₂SiO₅", "note": "At mid-gap HSE06 has the charge +1 when bare, and 0 with the passivant. At the valence edge the capped site is only metastable, as HSE06 puts it 2.71 eV over the bare defect and a separate proton. The energies given are the capped site's, and no form with the H as a proton beside the bare defect is counted.", "HSE06": 0.46, "HISS": 0.4, "r²SCAN": 0.23}, {"member": "a dangling bond on N, backed by three Ga, at H166, 1.2 Å into the GaN from interface 2, the N face, (000-1), of GaN under Al₂SiO₅", "note": "At mid-gap HSE06 has the charge −1 when bare, and 0 with the passivant.", "HSE06": -2.37, "HISS": -2.4, "r²SCAN": -2.13}, {"member": "a dangling bond on N, backed by three Ga, at H167, 1.2 Å into the GaN from interface 2, the N face, (000-1), of GaN under Al₂SiO₅", "HSE06": -2.59, "HISS": -2.62, "r²SCAN": -2.41}, {"member": "a dangling bond on N, backed by three Ga, at H168, 1.3 Å into the GaN from interface 2, the N face, (000-1), of GaN under Al₂SiO₅", "note": "At mid-gap HSE06 has the charge −1 when bare, and 0 with the passivant.", "HSE06": -2.33, "HISS": -2.37, "r²SCAN": -2.1}], "agreement": {"margin": 0.05, "all methods": {"on_each_member's_sign": {"agree": 4, "disagree": 0}, "on_each_pair's_order": {"agree": 5, "disagree": 0, "too_close_to_tell": 1}}, "HISS against HSE06": {"on_each_member's_sign": {"agree": 4, "disagree": 0}, "on_each_pair's_order": {"agree": 5, "disagree": 0, "too_close_to_tell": 1}, "mean_difference": -0.04, "mean_absolute_difference_as_percent_of_the_mean_size": 2.1, "mean_absolute_difference_in_changes_between_members_as_percent_of_their_mean_size": 1.1}, "r²SCAN against HSE06": {"on_each_member's_sign": {"agree": 4, "disagree": 0}, "on_each_pair's_order": {"agree": 5, "disagree": 0, "too_close_to_tell": 1}, "mean_difference": 0.105, "mean_absolute_difference_as_percent_of_the_mean_size": 11.4, "mean_absolute_difference_in_changes_between_members_as_percent_of_their_mean_size": 15.9}}}]}